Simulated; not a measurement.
{"formula": "SrCa2Se3", "space_group": "P-3m1", "property": "point defect", "of": {"defect": "interstitial Ca"}, "method": {"name": "r²SCAN+rVV10 supercell at one k-point, searched from several starting structures in PBEsol, corrected for its size, and set against HSE06's band edges", "program": "VASP 6.6.1, with our DFT code for the band edges and the permittivity, and pydefect 0.10.1 for the correction"}, "notes": ["Charges from +2 to −2 were calculated, in a supercell of 54 atoms whose images lie 12.8 Å apart. There, at one mean-value k-point, away from Γ, VASP relaxed eleven defect structures with PBEsol, and then, with r²SCAN+rVV10, the best at each charge that the defect held. A relaxation stops, often at its first step in the second functional, once it is predicted to gain under 4 meV more in the first or 8 meV in the second, and that gain is counted. One that runs out of steps may have up to 50 meV left. The size correction (after Kumagai and Oba) uses a static permittivity of 10.6 to 10.7 by axis.", "Only its likeliest places were calculated, so a lower one may have been missed. Only the nearest neighbours are listed, so longer bonds may be left out. HSE06 often makes so wide a gap too narrow, by a few tenths of an eV or, in the widest, by over 2 eV, so levels may lie further from one edge or both than is given, and one just inside the true gap may be missed. The edges' error also passes into the formation energies of charged states, and of those with a shallow or localised carrier.", "The remaining notes are on the crystal's structure and ground state.", "The gap in r²SCAN+rVV10 is typically 20 to 30% too narrow, by our tests."], "structure": {"cell": {"a": 4.255, "c": 10.437}, "sites": [["Sr", "1a", 0, 0, 0], ["Ca", "2d", "1/3", "2/3", 0.3388], ["Se", "1b", 0, 0, 0.5], ["Se", "2d", "1/3", "2/3", 0.8217]], "relaxed_in": "r²SCAN+rVV10", "starting_structure": "a calculated one from the Open Quantum Materials Database"}, "values": {"host_band_gap_eV": 2.97, "stable_charges": [2, 1, 0], "transition_levels": [{"charges": "+2/+1", "above_valence_band_eV": 2.78, "below_conduction_band_eV": 0.19, "kind": "shallow donor"}, {"charges": "+1/0", "above_valence_band_eV": 2.92, "below_conduction_band_eV": 0.05, "kind": "shallow donor"}], "formation_energy_with_fermi_level_at_valence_band_top_eV": {"+2": -1.34, "+1": 1.44, "0": 4.36}, "formation_energy_with_fermi_level_in_mid_gap_eV": 1.63, "growth_for_these_energies": {"favours_the_defect": "most", "chemical_potentials_from_elements_at_0_K_eV": {"Ca": 0.0}, "in_equilibrium_with": ["the phases into which the crystal would decompose, in its place", "elemental Ca"]}, "opposite_growth": {"chemical_potentials_from_elements_at_0_K_eV": {"Ca": -4.67}, "in_equilibrium_with": ["the phases into which the crystal would decompose, in its place", "elemental Se", "solid CaSe from the Materials Project"], "adds_to_formation_energy_eV": 4.67}}, "ground_state": {"method": "r²SCAN+rVV10", "program": "our DFT code", "energy_above_hull_meV_per_atom": 9, "magnetic_order": "none"}, "notes_on_the_results": {"notes": ["Aligned by the mean electrostatic potential, HSE06's valence-band top lies 0.30 eV below r²SCAN+rVV10's, and its conduction-band bottom 0.20 eV above r²SCAN+rVV10's, whose gap is 2.46 eV with the supercell's settings. Unless it is said below, a deep level stays put while those edges move, so its depth changes by that edge's shift.", "The level (+2/+1) is shallow: no deeper state of its electron was found by a search that began in PBEsol, and a hydrogen-like model with a calculated band mass of 0.39 free-electron masses binds it by roughly 0.19 eV. The level (+1/0) is shallow: no deeper state of its electron was found by a search that began in PBEsol, and a hydrogen-like model with a calculated band mass of 0.39 free-electron masses binds it by roughly 0.047 eV.", "At a charge of +2, it has 4 Se at 2.65 Å, 3 Ca at 3.05 Å and 1 Sr at 3.05 Å.", "At a charge of 0 it or the atoms near it can rearrange, but the best such structure that was found misses being stable by 0.14 eV where it comes nearest: it has 4 Se at 2.67 to 2.72 Å, 3 Sr at 3.02 Å and 1 Ca at 3.03 Å.", "These energies put the crystal 9 meV per atom above its competing phases of other formulas, which is within the functional's error, so it is taken as level with them, which narrows the chemical potentials' range or fixes them.", "With the Fermi level less than 0.67 eV above the valence-band top its energy is below zero, so it would form until it had pushed the Fermi level back."], "on_the_method": {"known_error": "This sort of defect wasn't checked systematically, but donors' levels deeper than 0.1 eV were 0.4 eV from measured ones on average, and anion vacancies' 0.6 eV; formation energies were 0.5 eV off for Schottky and Frenkel pairs, nearly all in halides, and a like calculation of neutral oxygen vacancies was 0.8 eV off."}}, "run_times": {"this_property": ["Our DFT code, r²SCAN single point, 2 runs (6 atoms): 6 s (81 k-points) and 8 s (243 k-points) on 4 vCPUs (AMD EPYC).", "Our DFT code, r²SCAN single point with band energies, 2 runs (6 atoms, 81 k-points): 7 s (bands at 11 k-points) and 13 s (bands at 58 k-points) on 4 vCPUs (AMD EPYC).", "Our DFT code, HSE06 single point with band energies (6 atoms, 81 k-points, bands at 1 k-point): 24 s on 16 vCPUs (AMD EPYC).", "Our DFT code, r²SCAN single point with band energies (6 atoms, 144 k-points, bands at 4 k-points): 8 s on 4 vCPUs (Intel Xeon).", "Our DFT code, r²SCAN DFPT Γ-point phonons, permittivity and Born charges with their ground state (6 atoms, 81 k-points, further k-points of its own for the field's response): 14 s on 16 vCPUs (AMD EPYC).", "pydefect, finite-size charge corrections, 9 runs: 2 to 4 s each on 4 vCPUs, summing to 21 s.", "Its runs, timed or not, include those on the perfect crystal, and any on an element, but not those behind its hull of competing phases."]}}